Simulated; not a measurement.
{"formula": "Hf3NiPt2Zn3", "space_group": "P-62m", "property": "electric field gradients and quadrupole couplings", "method": {"name": "r²SCAN", "program": "our DFT code", "known_error": "These runs use's own PAW data, which differ from the ground state's."}, "notes": ["The gradients are for atoms at rest. Vzz is the tensor's principal value of largest size. A coupling is the size of eQVzz/h, for the isotope's tabulated quadrupole moment Q (Stone, IAEA, INDC(NDS)-0833, 2021).", "Spin–orbit coupling is left out, which can move the gradients at and beside Hf and Pt. In our tests it moved some heavy elements' by next to nothing, and Bi's in Bi₂Se₃ by over half.", "We haven't compared a gradient at Pt with measurement, so the known error doesn't cover it."], "caution": "Some of these results are doubtful; see the notes after them.", "values": {"sites": {"Hf": {"Vzz_1e21_V_per_m2": 10.7, "asymmetry": 0.84, "isotope": "177Hf", "quadrupole_coupling_size_MHz": 871, "highest_NQR_line_MHz": 172}, "Ni": {"Vzz_1e21_V_per_m2": 1.41, "asymmetry": 0.0, "isotope": "61Ni", "quadrupole_coupling_size_MHz": 5.51, "highest_NQR_line_MHz": 2.75}, "Pt": {"Vzz_1e21_V_per_m2": 30.6, "asymmetry": 0.0, "Vzz_axis": "along c"}, "Zn": {"Vzz_1e21_V_per_m2": 0.84, "asymmetry": 0.85, "isotope": "67Zn", "quadrupole_coupling_size_MHz": 2.49, "highest_NQR_line_MHz": 0.674}}}, "structure": {"cell": {"a": 7.055, "c": 3.427}, "sites": [["Hf", "3f", 0.3936, 0, 0], ["Ni", "1a", 0, 0, 0], ["Pt", "2d", "1/3", "2/3", 0.5], ["Zn", "3g", 0.7492, 0, 0.5]], "relaxed_in": "r²SCAN", "starting_structure": "a calculated one from the Open Quantum Materials Database"}, "ground_state": {"method": "r²SCAN", "program": "our DFT code", "energy_above_hull_meV_per_atom": 23, "magnetic_order": "none"}, "notes_on_the_results": {"notes": ["By Löwdin's projections in our DFT code, Pt's d orbitals hold 8.93 electrons, and dxy + dx²−y² − (dxz + dyz)/2 − dz² is +0.01, with z along the axis of Vzz. These counts move charge from anions to cations, so they compare only between sites with like neighbours, and to about 0.03 electron. A positive imbalance makes Vzz more positive, but uneven p orbitals, which aren't counted, often outweigh it.", "The gradient at Pt is what is left of large parts that cancel.", "The gradient at Ni is less sure than the known error says. In our repeats of gradients over 0.3 × 10²¹ V/m² that passed our other checks, our DFT code's and VASP's sizes differed by over a quarter at 17 of 48 sites of Ni, against 4% of the sites of most other elements.", "At Hf, Ni and Zn, a coarser mesh of k-points may change the gradient by up to a quarter, or by 0.04 × 10²¹ V/m² where it is small.", "Where the asymmetry is near 1, Vzz's sign and axis say little."]}, "run_times": {"this_property": ["Our DFT code, r²SCAN single point with electric field gradients (9 atoms, 3,456 k-points): 3.9 min on 4 vCPUs (Intel Xeon).", "Our DFT code, r²SCAN single point with electric field gradients on a coarser k-mesh as a check (9 atoms, 1,539 k-points): 1.8 min on 4 vCPUs (Intel Xeon).", "Our DFT code, r²SCAN single point (9 atoms, 735 k-points): 95 s on 4 vCPUs (Intel Xeon).", "Together these used 29 vCPU-minutes."]}}